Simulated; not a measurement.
{"title": "Dissociative adsorption, on bare Ni(111): SiH₄ dissociates at its bond to H", "sort": "dissociative adsorption", "process": "Steps of this sort occur in chemical vapour and atomic layer deposition. These molecules and this surface are one of many combinations that were calculated for comparison, and need not be a working process.", "equation": "SiH₄ → SiH₃* + H*", "notation": "A star marks what is bound to the surface.", "surface": "bare Ni(111)", "molecules": ["SiH₄, silane"], "series": [{"series": "on several surfaces: SiH₄ dissociates at its bond to H", "what_changes": "the surface", "here": "bare Ni(111)"}], "method": {"slab": "The slab was cut from the bulk crystal, with 4 atomic layers. The lowest 2 are held at the bulk's places. The cell has r²SCAN+rVV10's own lattice constants. For this record DFT relaxed all but the 32 held atoms of the slab's 64 (Ni₆₄), in a periodic cell of 9.80 by 9.80 Å at 120° (0.83 nm²) that is 25 Å high.", "dft": "Plane-wave PAW DFT in our DFT code, with a cutoff of 510 eV (around which the plane waves fade out), a 3×3 mesh of k-points shifted from Γ by 0.5 and 0.5 of a step, Gaussian smearing of 0.2 eV and a dipole correction. Each gas is one molecule in a box, at the same cutoff. Structures were converged on r²SCAN+rVV10's own forces, to 0.03 eV/Å unless a doubt says otherwise, by our optimiser, in which a learned potential only chooses the next point. Each energy is then a single point with a search for lower electronic states, magnetic ones included. That search keeps the metal's magnetic order.", "search": "Paths were searched with the potential PET-MAD (PET-MAD-S 1.6, learned from r²SCAN without spin), with D3(BJ) added. From 6 choices of reacting atoms it relaxed 160 poses with the bonds half made, tried to climb from 28 of them to saddles, and drove the bonds from 20 other starts, and found 20 paths, repeats included. The choices were of these sorts: over one Ni atom; with the molecule's Si brought to a Ni atom bonded to nine Ni, and its H to a Ni atom bonded to nine Ni; with only the ligand brought to a Ni atom bonded to nine Ni. A second learned potential made 84 further searches for saddles and relaxed 200 poses of the adsorbed gas. One of the lowest paths was then tried in DFT. A lower path, or another reaction altogether, may exist. Any barrier between the gas and the path's start wasn't searched for in DFT.", "zero_point_terms": "They are harmonic, from the vibrations of 7 atoms at and around the reacting bonds, with all the others held. Each is for r²SCAN+rVV10's own states, and needn't suit a method whose value is between others."}, "known_errors": ["This sort of step missed our check against measurements. Against 10 barriers from the gas to the dissociation of H₂, CH₄ and NH₃ on elemental metals, derived from experiments, r²SCAN+rVV10 was off by 0.34 eV on average (55% of their mean size), and too low in 9. Of 24 differences over 0.3 eV between those cases, r²SCAN+rVV10 had the right sign in 24, and was off by 0.26 eV (35%) on average. Most of the references are for a rigid face, where ours relaxes. That of H₂ on Ru is on the way in from the gas, where ours is a later saddle. No precursor was checked.", "In 97 random steps of this kind, searched with one potential, a second search with twice the tries found a path more than 0.1 eV lower, or one with no barrier, in 16, where barriers averaged 0.9 eV. Three slower ones hadn't ended, and neither search can find a mechanism that wasn't among its routes.", "On our structures, mostly of non-metals, VASP's single points repeated 133 of r²SCAN+rVV10's barriers to 0.008 eV on average (1% of their mean size), and 159 reaction energies to 0.012 eV (1%). A finer k-mesh moved such values by under 0.01 eV on average (under 1%), and by 0.17 eV at most.", "Energies are electronic ones, extrapolated to no smearing, with no zero-point, thermal or entropy terms and no spin–orbit coupling. They hold for this slab and coverage, and the slab's size wasn't varied for this case."], "reacting_bonds": {"site_and_mechanism": "with the molecule's Si brought to a Ni atom bonded to nine Ni, and its H to a Ni atom bonded to nine Ni", "bonds_to_break": ["Si65–H66"], "pairs_that_the_search_drew_together": ["Si65–Ni51", "H66–Ni52"]}, "outcome": "No barrier was found along this path. DFT followed it downhill to the reacted state. It starts 0.18 eV below the reactants apart, with the gas's nearest atom 3.0 Å from one of the surface's.", "values": [{"quantity": "barrier from the path's start to its end", "definition": "No saddle was found, in r²SCAN+rVV10. The other methods didn't test that.", "eV": {"r²SCAN+rVV10": 0.0}}, {"quantity": "reaction energy", "definition": "The energy of the path's end less that of the reactants apart. It's negative where the step releases energy. The product is the minimum in which this path ends, and may not be the lowest.", "eV": {"r²SCAN+rVV10": -2.45, "rev-vdW-DF2": -2.11, "RPBE": -1.23}, "zero_point_term_to_add_eV": {"r²SCAN+rVV10": -0.03}}], "notes": ["A separate search over sites and conformers found no product of this equation alone that lies more than 0.05 eV below this path's."], "states": {"about": "All of these are r²SCAN+rVV10's, unless a key names another method. An atom's number is its place in the cell, and a bonded neighbour is any atom within about 1.3 times the sum of the covalent radii, which at a saddle can be a mere contact. Energies count from the surface before the step, with any arriving gas far away. Stiff vibrations are the harmonic ones above 1300 cm⁻¹, of the atoms around the reacting bonds alone. Atoms' moments are Hirshfeld's. Where a molecule has no bound empty level, its LUMO is a state of its box. A d band's centre is taken from 10 eV below the Fermi level to 5 eV above. The dipole is the whole cell's, and is positive where its positive end is on top.", "in_order": [{"state": "the surface before the step", "is": "a minimum", "bonded_neighbours_Å": {"Ni51": "9 Ni at 2.44 to 2.45", "Ni52": "9 Ni at 2.44 to 2.45"}, "bader_charges_e": {"Ni51": -0.03, "Ni52": -0.03}, "moments_muB": {"cell": 50.64, "Ni51": 0.81, "Ni52": 0.81}, "work_function_eV": 4.99, "d_band_centres_from_the_fermi_level_eV": {"Ni51": -1.93, "Ni52": -1.93}, "cell's_moment_by_method_muB": {"r²SCAN+rVV10": 50.6, "rev-vdW-DF2": 41.1, "RPBE": 41.9}, "dipole_e_Å": 0.0}, {"state": "the arriving gas", "is": "a molecule of SiH₄", "lengths_Å": {"Si65–H66": 1.48}, "stiff_vibrations_per_cm": [2237, 2242, 2242, 2244], "bonded_neighbours_Å": {"Si65": "H66 1.48, H68 1.48, H67 1.48, H69 1.48", "H66": "Si65 1.48"}, "bader_charges_e": {"Si65": 2.77, "H66": -0.69}, "homo_lumo_gap_eV": {"r²SCAN+rVV10": 8.81}}, {"state": "the path's start", "is": "no minimum, but the point from which DFT's free relaxation began, as the potential's search placed it", "energy_eV": -0.18, "lengths_Å": {"Si65–H66": 1.49, "Si65–Ni51": 4.17, "H66–Ni52": 3.14}}, {"state": "the path's end", "is": "a minimum", "energy_eV": -2.45, "lengths_Å": {"Si65–H66": 2.9, "Si65–Ni51": 2.18, "H66–Ni52": 1.72}, "stiff_vibrations_per_cm": [1594, 1599, 2214], "bonded_neighbours_Å": {"Ni51": "H66 1.64, Si65 2.18, 9 Ni at 2.43 to 2.56", "Ni52": "H66 1.72, 9 Ni at 2.40 to 2.48", "Si65": "H67 1.48, H68 1.70, H69 1.71, Ni51 2.18, Ni62 2.21, Ni50 2.21", "H66": "Ni51 1.64, Ni56 1.72, Ni52 1.72"}, "bader_charges_e": {"Ni51": -0.18, "Ni52": 0.04, "Si65": 1.89, "H66": -0.27, "sum over the atoms from the gas": -0.04}, "moments_muB": {"cell": 48.75, "Ni51": 0.26, "Ni52": 0.65, "Si65": 0.01, "H66": -0.01}, "work_function_eV": 4.63, "dipole_e_Å": 0.16, "other_bonds_since_the_reactants": "Ni50–Si65, Ni50–H68, Ni51–H66, Ni56–H66, Ni62–Si65 and Ni62–H69 formed"}]}, "structures": {"about": "Positions in Å of the reacting groups and the atoms that hold them, with the vacuum along +z. The slab is periodic in its plane, so two bonded atoms may be printed a cell apart. The minima and saddles are r²SCAN+rVV10's.", "the path's start": "Ni50 3.68 -0.71 11.99; Ni51 2.46 1.41 11.99; Ni52 1.23 3.53 11.98; Ni56 3.69 3.53 11.98; Ni62 1.23 -0.71 11.98; Si65 2.12 1.71 16.14; H66 1.91 2.29 14.78; H67 1.85 2.75 17.16; H68 3.52 1.24 16.26; H69 1.19 0.57 16.33", "the path's end": "Ni50 3.75 -0.75 12.06; Ni51 2.46 1.46 12.04; Ni52 1.22 3.55 11.99; Ni56 3.70 3.55 11.99; Ni62 1.16 -0.75 12.06; Si65 2.45 0.03 13.68; H66 2.46 2.83 12.94; H67 2.45 0.26 15.14; H68 3.78 -1.04 13.61; H69 1.12 -1.04 13.61"}, "run_times": ["search for the step's paths with the learned potential PET-MAD and D3(BJ) (69 atoms): 1,028 s on 16 vCPUs (AMD EPYC).", "first guesses at the step's saddles with the learned potential PET-MAD and D3(BJ) (69 atoms): 292 s on 16 vCPUs (AMD EPYC).", "searches for saddles and their ends with a learned potential, and not DFT, 2 runs (69 atoms): 9 to 12 s each on one shared H100.", "relaxations with a learned potential, and not DFT, 2 runs (69 atoms): 28 to 31 s each on one shared H100.", "checks of the proposed structures with the learned potential PET-MAD and D3(BJ), 2 runs (69 atoms): 18 to 62 s each on 8 vCPUs (Intel Xeon).", "r²SCAN+rVV10 relaxation in our DFT code, with the learned potential PET-MAD choosing the steps, 5 runs (64 to 69 atoms): 397 to 1,803 s each on 16 vCPUs (AMD EPYC, Intel Xeon).", "r²SCAN+rVV10 single point in our DFT code, with a search for lower electronic states, 7 runs (64 to 69 atoms): 397 to 847 s each on 16 vCPUs (AMD EPYC, Intel Xeon, Intel Xeon 6975P-C).", "r²SCAN+rVV10 relaxation of a molecule in our DFT code, with the learned potential PET-MAD choosing the steps (5 atoms): 16 s on 8 vCPUs (AMD EPYC).", "r²SCAN+rVV10 single point of a molecule in our DFT code, with a search for lower electronic states (5 atoms): 19 s on 8 vCPUs (AMD EPYC).", "r²SCAN+rVV10 search for saddles and their ends in our DFT code, with the learned potential PET-MAD choosing the steps (69 atoms): 1,491 s on 16 vCPUs (AMD EPYC).", "search for the lowest product with the learned potential PET-MAD and D3(BJ) (69 atoms): 329 s on 16 vCPUs (AMD EPYC).", "rev-vdW-DF2 single point of a molecule in our DFT code, with a search for lower electronic states (5 atoms): 16 s on 8 vCPUs (AMD EPYC).", "RPBE single point of a molecule in our DFT code, with a search for lower electronic states (5 atoms): 9 s on 8 vCPUs (AMD EPYC).", "rev-vdW-DF2 single point in our DFT code, with a search for lower electronic states, 2 runs (64 to 69 atoms): 160 to 284 s each on 16 vCPUs (AMD EPYC, Intel Xeon).", "RPBE single point in our DFT code, with a search for lower electronic states, 2 runs (64 to 69 atoms): 160 to 207 s each on 16 vCPUs (AMD EPYC 9755, Intel Xeon).", "r²SCAN+rVV10 force constants by finite differences in our DFT code, 2 runs (64 to 69 atoms): 1,017 to 2,504 s each on 16 vCPUs (AMD EPYC).", "r²SCAN+rVV10 force constants by finite differences in our DFT code (5 atoms): 67 s on 8 vCPUs (AMD EPYC)."]}